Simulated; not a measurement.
{"formula": "La3HfN4", "space_group": "Pmn2_1", "property": "orbital make-up of the electronic states", "method": {"name": "r²SCAN, with Löwdin's projections of the states", "program": "our DFT code", "known_error": "In our tests on 61 crystals, our DFT code and VASP agreed within 0.05 eV on a centre and 1 point on a share nine times in ten, but another choice of orbitals often changes a share by 10 to 60% of itself, and typically moves a centre by 0.1 eV, or by 0.3 for an early metal's d and 0.7 for a metal's p."}, "notes": ["Our DFT code projects the states on free atoms' orbitals, made orthogonal by Löwdin's method, and our own script averages over energy, so counts and shares are approximate.", "A shell's centre is the mean energy of the middle 80% of its filled states, over all its element's atoms, and its marks are the means around their 10% and 90% points. Its count includes its share of the bonds, so a formally empty shell has one too.", "What a shell has below the lowest energy that is counted, as in the 2s bands of N, O and F, is left out, so its count can be short.", "Energies are from the Fermi level, and states are counted down to −12 eV. A shell may have gaps between its marks, so its centre is a mean and needn't be a level. Weight in a distant band can pull a mark far out, and the centre too.", "Densities of states are of both spins, and are converged to about 5%, except beside narrow peaks and in dips. Those at the Fermi level are averaged over about 0.1 eV, so beside a steep edge they take in its tail.", "The rest of the states lies in shells that aren't named, such as most elements' outer s, or in no orbital, as between the atoms. Most metals' empty p shells aren't projected on, so their neighbours' counts and shares take in part of that weight.", "The d shell of La is wide enough to take in part of the neighbours' states, so its weight in the filled states and at the Fermi level can be too high.", "The f shell of La is empty in the free atom, so its count is mixed in from other states, and its weight in the filled states and at the Fermi level depends much on the projection.", "These states are calculated without spin–orbit coupling, which would split Hf 5d."], "caution": "The crystal's structure or ground state is in some doubt; see the notes after the results.", "values": {"filled_shells": {"La 5d": {"electrons_per_atom": 1.5, "centre_eV": -3.62, "lower_mark_eV": -4.8, "upper_mark_eV": -1.1}, "La 4f": {"electrons_per_atom": 0.2, "centre_eV": -3.15, "lower_mark_eV": -4.5, "upper_mark_eV": -0.3}, "Hf 5d": {"electrons_per_atom": 2.1, "centre_eV": -4.05, "lower_mark_eV": -4.7, "upper_mark_eV": -2.9}, "N 2p": {"electrons_per_atom": 4.0, "centre_eV": -3.68, "lower_mark_eV": -4.7, "upper_mark_eV": -2.7}}, "states_at_the_fermi_level_per_eV_per_atom": 0.2, "mean_states_per_eV_per_atom_in_ranges_from_the_fermi_level": {"−1.5 to 0 eV": 0.083, "−0.3 to 0 eV": 0.2, "0 to 0.3 eV": 0.28, "0 to 1.5 eV": 0.62}, "shares_at_the_fermi_level_percent": {"La 5d": 57, "La 4f": 12, "N 2p": 9, "Hf 5d": 7, "the rest": 16}, "states_at_the_fermi_level_per_eV_per_atom_of_its_element": {"La 5d": 0.31, "La 4f": 0.063, "Hf 5d": 0.11, "N 2p": 0.037}}, "structure": {"cell": {"a": 8.047, "b": 6.905, "c": 5.696}, "sites": [["La", "2a", 0, 0.1679, 0], ["La", "4b", 0.2481, 0.6665, 0.005], ["Hf", "2a", 0, 0.8356, 0.5245], ["N", "2a", 0, 0.1331, 0.4413], ["N", "2a", 0, 0.8452, 0.8832], ["N", "4b", 0.2165, 0.6894, 0.4408]], "relaxed_in": "r²SCAN", "starting_structure": "a calculated one from the Alexandria database"}, "ground_state": {"method": "r²SCAN", "program": "our DFT code", "energy_above_hull_meV_per_atom": 77, "magnetic_order": "ferromagnetic", "kind_of_order_is_decided_in_this_method": false}, "notes_on_the_results": {"notes": ["Within 1.5 eV of the Fermi level the density of states, per eV and atom and averaged over about 0.1 eV, is highest (0.92) at the upper end of that range. Unaveraged, it is under 0.002, as in a gap or a very light band, from about −2.08 to −0.83 eV.", "The remaining notes are on the crystal's structure and ground state.", "The magnetic order is undecided, since a rougher run with opposed spins, which are slight within the atomic spheres, ended near or below parallel spins and wasn't followed up. DFT often gives a metal weak moments that the real one lacks, so this one's may not be real."]}, "run_times": {"this_property": ["Our DFT code, r²SCAN single point with density of states (16 atoms, 150 k-points, 960-point k-mesh for the density of states, spin-polarised): 6.6 min on 16 vCPUs (Intel Xeon)."]}}